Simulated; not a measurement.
{"formula": "Sr2AlSnS5", "space_group": "Cmc2_1", "property": "electric field gradients and quadrupole couplings", "method": {"name": "r²SCAN", "program": "dft", "known_error": "In our tests on 74 crystals, 83 quadrupole couplings of various elements lay typically 10% from the measured ones, and within 25% four times in five, though small ones can be far off."}, "notes": ["The gradients are for atoms at rest. Vzz is the tensor's principal value of largest size. A coupling is the size of eQVzz/h, for the isotope's tabulated quadrupole moment Q (Stone, IAEA, INDC(NDS)-0833, 2021). A site's number counts its element's sites in the structure's order.", "Spin–orbit coupling is left out, which can move the gradients at and beside Sn. In our tests it moved some heavy elements' by next to nothing, and Bi's in Bi₂Se₃ by over half."], "caution": "Some of these results are doubtful; see the notes after them.", "values": {"sites": {"Sr1": {"Vzz_1e21_V_per_m2": -4.28, "asymmetry": 0.09, "isotope": "87Sr", "quadrupole_coupling_size_MHz": 31.5, "highest_NQR_line_MHz": 5.25}, "Sr2": {"Vzz_1e21_V_per_m2": -2.79, "asymmetry": 0.86, "isotope": "87Sr", "quadrupole_coupling_size_MHz": 20.6, "highest_NQR_line_MHz": 3.22}, "Al": {"Vzz_1e21_V_per_m2": -1.16, "asymmetry": 0.73, "Vzz_axis": "towards a neighbouring S", "isotope": "27Al", "quadrupole_coupling_size_MHz": 4.13, "highest_NQR_line_MHz": 1.14}, "Sn": {"Vzz_1e21_V_per_m2": -5.72, "asymmetry": 0.35}, "S1": {"Vzz_1e21_V_per_m2": 6.8, "asymmetry": 0.1, "isotope": "33S", "quadrupole_coupling_size_MHz": 11.4, "highest_NQR_line_MHz": 5.72}, "S2": {"Vzz_1e21_V_per_m2": -8.85, "asymmetry": 0.06, "isotope": "33S", "quadrupole_coupling_size_MHz": 14.9, "highest_NQR_line_MHz": 7.43}, "S3": {"Vzz_1e21_V_per_m2": 1.95, "asymmetry": 0.26, "isotope": "33S", "quadrupole_coupling_size_MHz": 3.28, "highest_NQR_line_MHz": 1.66}, "S4": {"Vzz_1e21_V_per_m2": 9.85, "asymmetry": 0.33, "isotope": "33S", "quadrupole_coupling_size_MHz": 16.5, "highest_NQR_line_MHz": 8.42}, "S5": {"Vzz_1e21_V_per_m2": 4.44, "asymmetry": 0.49, "isotope": "33S", "quadrupole_coupling_size_MHz": 7.45, "highest_NQR_line_MHz": 3.87}}}, "structure": {"cell": {"a": 3.885, "b": 17.647, "c": 12.522}, "sites": [["Sr", "4a", 0, 0.1105, 0], ["Sr", "4a", 0, 0.1279, 0.3539], ["Al", "4a", 0, 0.4463, 0.2527], ["Sn", "4a", 0, 0.2089, 0.6456], ["S", "4a", 0, 0.0323, 0.6571], ["S", "4a", 0, 0.2846, 0.9997], ["S", "4a", 0, 0.322, 0.3016], ["S", "4a", 0, 0.3502, 0.6737], ["S", "4a", 0, 0.495, 0.9086]], "relaxed_in": "r²SCAN", "starting_structure": "a calculated one from the Alexandria database"}, "ground_state": {"method": "r²SCAN", "program": "dft", "energy_above_hull_meV_per_atom": 68, "magnetic_order": "none"}, "notes_on_the_results": {"notes": ["By Löwdin's projections, Al's p orbital along the axis of Vzz holds 0.54 electrons, and the two across it 0.54 each on average. These counts move charge from anions to cations, so they compare only between sites with like neighbours, and to about 0.03 electron. In our tests an imbalance of under 0.2 electron followed the gradient poorly.", "At Sr1, Sr2, Sn, S1, S2, S3, S4 and S5, a coarser mesh of k-points may change the gradient by up to a quarter, or by 0.04 × 10²¹ V/m² where it is small.", "Where the asymmetry is near 1, Vzz's sign and axis say little."]}, "run_times": {"this_property": ["r²SCAN single point with electric field gradients, 2 runs (18 atoms): 22 s (240 k-points) and 33 s (540 k-points) on 16 vCPUs (AMD EPYC).", "r²SCAN single point (18 atoms, 240 k-points): 30 s on 16 vCPUs (AMD EPYC).", "Together these used 23 vCPU-minutes."]}}